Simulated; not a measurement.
{"formula": "SnP", "space_group": "I4mm", "property": "phonon-limited electrical resistivity", "method": {"name": "Harmonic phonons and their coupling to the electrons by linear response in PBEsol, with spin–orbit coupling, and then the Boltzmann equation, whose result our own script scales to the converged plasma energy", "program": "dft", "known_error": "In our tests on 16 heavy metals it gave 0.6 to 1.3 times the measured resistivities, and typically 0.85 times."}, "notes": ["The mesh of phonons stands for a supercell 12 Å wide. The electrons' smearing of 0.4 eV, with which the phonons were calculated, can hide a weak charge-density wave. For the sums over the Fermi surface, the phonons and their coupling were interpolated onto a much denser mesh.", "The resistivity that is given without an axis is the inverse of the conductivity's mean over directions, the mean free path is a mean too, and the plasma energy a root mean square.", "In our tests on 19 superconductors, which were without spin–orbit coupling, λ in PBEsol missed the value inferred from experiment by a factor of 1.4 on average.", "It's in PBEsol since we don't run r²SCAN's linear response with spin–orbit coupling.", "The remaining notes are on the crystal's structure and ground state.", "The measured crystal that matches it was made under high pressure, and may be only metastable at normal pressure.", "A real form can lie above another if it is made at high pressure or temperature. DFT can also misrank two forms, as r²SCAN puts rutile above anatase, and hcp Co above bcc."], "caution": "Some of these results are doubtful; see the notes after them.", "structure": {"cell": {"a": 3.835, "c": 6.093}, "sites": [["Sn", "2a", 0, 0, 0], ["P", "2a", 0, 0, 0.4282]], "relaxed_in": "r²SCAN", "starting_structure": "a measured one from the Crystallography Open Database"}, "values": {"resistivity_300K_microohm_cm": 7.7, "resistivity_by_axis_300K_microohm_cm": {"a": 5.6, "c": 28}, "resistivity_rise_300K_percent_per_K": 0.38, "resistivity_77K_microohm_cm": 1.0, "resistivity_of_8nm_wire_along_best_of_three_axes_300K_microohm_cm": 17, "current_weighted_mean_free_path_300K_nm": 16, "drude_lifetime_300K_fs": 11, "electronic_thermal_conductivity_by_wiedemann_franz_300K_W_per_m_K": 95, "plasma_energy_eV": 7.5, "plasma_energy_by_axis_eV": {"a": 8.8, "c": 3.6}, "root_mean_square_fermi_speed_1e6_m_per_s": 1.34, "states_of_both_spins_at_fermi_level_per_eV_per_atom": 0.26, "electron_phonon_coupling_lambda": 0.36, "transport_electron_phonon_coupling": 0.39, "phonon_energy_below_which_half_of_the_transport_coupling_lies_meV": 26, "phonon_energy_below_which_half_of_the_resistivity_at_77K_lies_meV": 11}, "ground_state": {"method": "r²SCAN", "program": "dft", "energy_above_hull_meV_per_atom": 41, "magnetic_order": "none"}, "notes_on_the_results": {"notes": ["The values aren't for the structure given, but for the one to which it relaxes again in PBEsol without spin–orbit coupling, where its volume is 3.3% smaller and its cell's proportions change by 2%.", "In μΩ cm, the resistivity is 1207 times the transport coupling, λ_tr, over the square of the plasma energy in eV, times 0.94 for how fully 300 K excites the phonons, and times 0.97 for the rest: the current favours the states that scatter least, and the bands change within kT of the Fermi level. The rise with temperature and the value at 77 K are by Ziman's formula, which at 77 K lay 10 to 80% above the full Boltzmann equation in our tests.", "The wire is a square one along a, the best of three directions at right angles, whose walls scatter every electron diffusely. Wires in other directions may differ: in our two tests on cubic metals, they gave up to 7% more in NiAl, and about twice as much in ReO₃.", "The mean free path isn't scaled to the converged plasma energy, and its convergence with the mesh for the Fermi surface wasn't checked. With an eighth of the points on the mesh for the Fermi surface, the resistivity comes out within 1%, and the wire's differs by under 1%. The full mesh's density of states is within 3% of the converged one. The phonons' own mesh wasn't refined. At q = (0.5, 0, 0.5) in the reciprocal axes of the cell that is given, where a distortion would double the primitive cell, the phonons are merely interpolated, so an instability there could be missed.", "The remaining notes are on the crystal's structure and ground state.", "The crystal lies 41 meV per atom above another structure of this formula, one from our own calculations in space group P-3."]}, "run_times": {"this_property": ["PBEsol single point (2 atoms, 200 k-points): 4 s on 4 vCPUs (Intel Xeon).", "PBEsol relaxation, 2 runs (2 atoms, 6 steps): 15 s (2,000 k-points) and 21 s (17×17×17 k-mesh) on 4 vCPUs (Intel Xeon).", "PBEsol+SOC DFPT electron–phonon coupling with its ground state, Boltzmann resistivity and Eliashberg equations (2 atoms, 864 k-points, 32-point q-mesh, 16,384-point fine k- and q-mesh): 33 min on 60 vCPUs (Intel Xeon).", "Together these used 33 vCPU-hours."]}}